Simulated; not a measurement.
{"material": "amorphous SiO₂/largely crystalline HfO₂ with an oxide layer of 75% Li and 25% Pr", "family": "dipole layers between amorphous silica and largely crystalline hafnia", "design": {"dopant": "Pr", "codopant": "Li", "share": 75}, "added_cations_1e14_per_cm2": {"Li": 5.44, "Pr": 1.81}, "method": "Learned potentials made this structure. NEP89 quenched the two films, and PET-MAD relaxed them, and then, with every mass set to 25 u, melted the middle of the stack at 5000 K, held it at 3200 K for 4.5 ps, cooled it to 1400 K in 9 ps and then to 100 K, and relaxed it. r²SCAN in our DFT code at 500 eV (PAW, Γ point, dipole correction) then relaxed it for up to 12 steps, towards 0.12 eV/Å. Atoms tagged 0 stayed where the potentials put them, and those tagged 2 moved as one body. The undoped stacks' and crystalline oxides' values were calculated beforehand in our DFT code, with the same PAW files. A threshold shift is the vacuum step of a blank, which is the same stack with a layer of HfO₂, less this stack's. The learned potential is poor for open 4f shells, so it melted La in place of Pr, and only the DFT relaxation tells the two apart. There Pr is trivalent, with its 4f electrons held in the core, so their levels are left out of the gap.", "check_against_measurements": "This method missed its check: for six elements, differences between mean shifts were 0.32 V off, where 0.25 was allowed and predicting no change gives 0.44. That supports a large change's direction, and not its size. The other quantities are unchecked. No measured shift was compared for Li. No measured shift was compared for Pr.", "limits": "There is no silicon channel, gate metal or fixed charge, and the layer was put at the interface by hand. The potentials have no explicit long-range electrostatics. PET-MAD's energies favour large dipoles more than r²SCAN's do, so it probably exaggerates differences between layers. The slab's free faces can set its gap. The melt's height is fixed by an assumed volume for each oxide, which the added thickness mostly repeats.", "note": "This is one small glass. Its step scatters from glass to glass by 0.6 to 1.2 V, depending on the layer, so only the mean of many is a prediction. A state's shares are as our DFT code divides it among the atoms, and another division would give other shares.", "caution": "Some of these results are doubtful; see the notes after them.", "zero_of_the_shifts": "The blank only adds HfO₂ to HfO₂, which should shift nothing, yet its vacuum step lies 0.26 ± 0.05 V from that of the stack with no layer, for an unknown cause. So the zero of these shifts is unsure by about that much, and those from the blank were mostly more negative than the measured ones.", "threshold_shift_of_all_cells_V": {"mean": -0.906, "standard_error": 0.068, "cells": 128, "mean_from_the_stack_with_no_layer": -0.641}, "r2SCAN": {"vacuum_step_hafnia_less_silica_eV": -1.829, "slab_gap_eV": 3.683, "highest_filled_state_shares": {"O": 0.94, "Si": 0.0, "Hf": 0.04, "Pr": 0.0, "Li": 0.01}, "lowest_empty_state_shares": {"O": 0.41, "Si": 0.0, "Hf": 0.59, "Pr": 0.0, "Li": 0.0}, "threshold_shift_V": 0.464, "largest_force_left_eV_per_angstrom": 0.416, "dopants": {"Li": {"effective_coordination_number": 2.77, "oxygen_bond_angstrom": 1.947, "share_of_its_oxygens_on_Si": 0.4, "share_of_its_oxygens_on_Hf": 0.73}, "Pr": {"effective_coordination_number": 5.66, "oxygen_bond_angstrom": 2.433, "share_of_its_oxygens_on_Si": 0.45, "share_of_its_oxygens_on_Hf": 0.73}}, "Si_O_Si_bridges": 43, "oxygens_on_one_Si": 10, "O_O_bonds": 0}, "structure_from_the_learned_potentials": {"cell_angstrom": [10.5, 10.5, 28.0], "elements": "O O O O O Si Si O Si Si Si Si O O O O O O Si O O O Si O Si Si O Si Si O O O O O O Si O O O O Si O O O O Si Si Si O O O Si Si Si O O O O O O O Si O O O Si O O Si Si O O Hf O O O Hf Hf O O O O Hf O O Hf O O Hf O Hf O O O Hf O O O O O Hf Hf O O O O O O O Hf O O O O O O O Hf Hf Hf Hf O O O O O Hf O O Hf Hf O O Hf Hf O O Hf Hf O Hf Hf O O O Pr Pr Li O Li O O O Li Li O Li Li", "tags": "00011101110100101100001110110011101000110001010010101100001001111000111112211211212111211122221112222112222221121112112221112222221211211211122111111111111111", "positions_angstrom": [[0.65, 7.372, 8.633], [7.923, 1.244, 8.861], [8.606, 9.774, 5.848], [9.734, 6.357, 12.513], [2.844, 10.014, 10.887], [8.056, 6.447, 9.931], [7.054, 9.508, 6.291], [6.912, 6.219, 11.032], [8.243, 2.781, 9.224], [6.607, 6.15, 12.627], [3.577, 5.791, 7.223], [1.436, 8.686, 13.808], [9.646, 9.429, 8.156], [1.666, 3.479, 5.296], [8.919, 7.814, 10.12], [0.365, 2.667, 7.394], [0.039, 3.86, 12.046], [3.291, 7.408, 10.359], [6.63, 6.561, 7.026], [2.725, 1.775, 6.918], [2.504, 6.864, 6.624], [7.392, 6.573, 8.471], [9.792, 0.172, 13.595], [1.213, 1.515, 11.245], [4.175, 4.237, 12.258], [6.426, 0.661, 8.599], [5.685, 0.824, 10.041], [10.327, 2.355, 11.475], [10.016, 9.482, 6.588], [9.395, 3.806, 5.524], [9.633, 2.578, 10.037], [9.12, 5.231, 10.174], [2.596, 8.86, 14.908], [0.58, 0.2, 6.405], [6.745, 1.46, 12.404], [1.262, 1.297, 7.408], [8.175, 3.65, 7.837], [7.003, 2.709, 5.597], [7.037, 3.151, 10.287], [3.253, 4.834, 11.124], [0.353, 3.848, 6.248], [1.536, 0.612, 8.836], [5.041, 6.431, 7.315], [4.753, 2.858, 11.572], [3.737, 4.37, 6.478], [3.257, 8.548, 11.531], [5.783, 1.675, 5.907], [3.136, 2.977, 5.912], [9.515, 1.461, 12.577], [4.432, 2.27, 5.18], [0.803, 10.121, 13.304], [7.929, 3.869, 6.25], [2.606, 5.948, 10.175], [1.474, 0.148, 10.364], [6.676, 9.743, 7.864], [6.801, 7.912, 6.121], [5.627, 1.62, 7.541], [6.175, 0.134, 5.465], [2.726, 3.376, 16.275], [0.434, 5.36, 6.864], [0.163, 8.031, 6.171], [10.165, 8.489, 9.356], [0.353, 9.471, 10.445], [5.191, 5.394, 12.73], [2.054, 7.993, 12.49], [0.928, 6.899, 7.077], [2.892, 5.455, 8.655], [7.207, 5.324, 6.14], [6.086, 2.058, 11.079], [10.248, 5.35, 11.386], [3.422, 3.72, 13.588], [4.592, 8.85, 12.311], [10.225, 0.31, 16.969], [1.618, 0.067, 20.808], [10.362, 8.172, 22.818], [6.898, 2.044, 19.195], [6.897, 0.776, 17.309], [3.366, 1.483, 21.291], [0.23, 7.854, 14.53], [1.098, 9.252, 17.116], [6.867, 0.114, 22.762], [6.505, 3.233, 15.004], [10.364, 6.732, 21.294], [6.953, 7.529, 19.239], [1.401, 1.364, 17.318], [8.644, 3.562, 18.262], [5.114, 7.846, 21.004], [8.846, 4.441, 16.566], [8.788, 7.389, 13.975], [3.502, 7.081, 19.208], [5.115, 9.32, 22.393], [8.626, 5.318, 20.808], [3.365, 0.114, 22.764], [8.612, 7.844, 21.006], [1.364, 9.113, 19.084], [3.315, 9.678, 18.689], [6.093, 10.17, 15.877], [6.861, 8.172, 22.82], [5.114, 2.598, 21.001], [6.866, 5.363, 22.763], [5.115, 4.069, 22.391], [2.032, 3.071, 18.13], [6.582, 9.951, 18.72], [10.368, 5.363, 22.768], [3.365, 5.364, 22.766], [3.366, 8.174, 22.818], [8.626, 0.066, 20.808], [1.617, 5.316, 20.809], [10.367, 0.112, 22.766], [7.075, 5.037, 15.824], [8.54, 9.556, 17.185], [8.615, 2.595, 21.006], [4.114, 1.225, 14.51], [10.318, 7.617, 19.147], [7.852, 6.965, 15.695], [1.614, 7.845, 21.007], [0.171, 3.841, 18.568], [4.496, 3.053, 15.275], [3.363, 6.734, 21.293], [6.862, 6.734, 21.294], [1.615, 9.319, 22.393], [3.66, 4.46, 18.477], [1.928, 6.132, 16.749], [10.272, 10.34, 19.067], [5.12, 0.071, 20.808], [10.367, 2.922, 22.815], [8.615, 9.318, 22.393], [6.863, 2.924, 22.817], [1.618, 2.595, 21.004], [1.617, 4.068, 22.393], [8.492, 8.924, 19.081], [3.367, 2.923, 22.817], [4.971, 5.16, 15.979], [5.207, 3.182, 18.844], [6.864, 1.485, 21.292], [6.711, 4.38, 17.976], [7.591, 5.349, 13.672], [8.618, 4.068, 22.392], [3.772, 6.121, 17.348], [8.73, 1.761, 17.405], [5.015, 8.592, 18.981], [10.366, 1.482, 21.291], [5.116, 5.319, 20.807], [3.423, 2.032, 19.217], [8.672, 9.487, 13.496], [6.08, 9.987, 13.502], [3.366, 10.406, 16.36], [6.771, 8.344, 16.448], [4.906, 7.873, 17.144], [1.305, 7.738, 16.077], [1.071, 5.883, 10.654], [9.796, 0.759, 15.083], [6.862, 7.665, 13.157], [7.582, 2.781, 13.546], [0.517, 5.873, 18.138], [5.178, 2.019, 17.14], [3.147, 1.748, 12.931], [1.87, 4.759, 15.357]]}, "structure_after_r2SCAN": {"cell_angstrom": [10.5, 10.5, 28.0], "elements": "O O O O O Si Si O Si Si Si Si O O O O O O Si O O O Si O Si Si O Si Si O O O O O O Si O O O O Si O O O O Si Si Si O O O Si Si Si O O O O O O O Si O O O Si O O Si Si O O Hf O O O Hf Hf O O O O Hf O O Hf O O Hf O Hf O O O Hf O O O O O Hf Hf O O O O O O O Hf O O O O O O O Hf Hf Hf Hf O O O O O Hf O O Hf Hf O O Hf Hf O O Hf Hf O Hf Hf O O O Pr Pr Li O Li O O O Li Li O Li Li", "tags": "00011101110100101100001110110011101000110001010010101100001001111000111112211211212111211122221112222112222221121112112221112222221211211211122111111111111111", "positions_angstrom": [[0.65, 7.372, 8.633], [7.923, 1.244, 8.861], [8.606, 9.774, 5.848], [9.862, 6.42, 12.431], [2.917, 10.029, 10.843], [8.096, 6.467, 9.925], [7.054, 9.508, 6.291], [7.019, 6.236, 11.093], [8.264, 2.778, 9.211], [6.804, 6.085, 12.703], [3.577, 5.791, 7.223], [1.592, 8.67, 13.698], [9.646, 9.429, 8.156], [1.666, 3.479, 5.296], [8.925, 7.851, 10.108], [0.365, 2.667, 7.394], [0.051, 3.864, 12.02], [3.356, 7.448, 10.224], [6.63, 6.561, 7.026], [2.725, 1.775, 6.918], [2.504, 6.864, 6.624], [7.392, 6.573, 8.471], [9.935, 0.138, 13.55], [1.262, 1.526, 11.215], [4.335, 4.223, 12.282], [6.426, 0.661, 8.599], [5.697, 0.826, 10.039], [10.378, 2.354, 11.448], [10.016, 9.482, 6.588], [9.395, 3.806, 5.524], [9.655, 2.565, 10.023], [9.189, 5.264, 10.13], [2.783, 8.912, 14.75], [0.58, 0.2, 6.405], [6.861, 1.459, 12.331], [1.262, 1.297, 7.408], [8.175, 3.65, 7.837], [7.003, 2.709, 5.597], [7.062, 3.178, 10.259], [3.461, 4.979, 11.199], [0.353, 3.848, 6.248], [1.536, 0.612, 8.836], [5.041, 6.431, 7.315], [4.808, 2.834, 11.55], [3.737, 4.37, 6.478], [3.389, 8.556, 11.422], [5.783, 1.675, 5.907], [3.136, 2.977, 5.912], [9.596, 1.458, 12.579], [4.432, 2.27, 5.18], [0.932, 10.087, 13.163], [7.929, 3.869, 6.25], [2.711, 5.966, 10.172], [1.525, 0.144, 10.359], [6.676, 9.743, 7.864], [6.801, 7.912, 6.121], [5.627, 1.62, 7.541], [6.175, 0.134, 5.465], [3.261, 3.452, 16.289], [0.434, 5.36, 6.864], [0.163, 8.031, 6.171], [10.187, 8.504, 9.354], [0.401, 9.466, 10.445], [5.438, 5.255, 12.844], [2.215, 7.956, 12.395], [0.928, 6.899, 7.077], [2.892, 5.455, 8.655], [7.207, 5.324, 6.14], [6.146, 2.06, 11.048], [10.322, 5.358, 11.339], [3.619, 3.67, 13.629], [4.761, 8.81, 12.145], [10.657, 0.383, 16.923], [2.025, -0.436, 20.688], [10.77, 7.669, 22.699], [7.289, 1.619, 19.108], [7.308, 0.439, 17.184], [3.773, 0.98, 21.172], [0.43, 7.829, 14.491], [1.351, 9.192, 17.023], [7.274, -0.39, 22.643], [6.981, 3.075, 14.988], [10.771, 6.229, 21.175], [7.325, 7.153, 19.111], [2.003, 1.225, 16.84], [9.019, 3.257, 18.382], [5.521, 7.343, 20.885], [9.302, 4.475, 16.833], [8.996, 7.352, 13.97], [3.959, 6.587, 19.103], [5.522, 8.816, 22.274], [9.033, 4.815, 20.689], [3.772, -0.389, 22.645], [9.019, 7.341, 20.887], [1.634, 9.001, 18.948], [3.642, 9.269, 18.623], [6.398, 9.911, 15.729], [7.268, 7.669, 22.701], [5.522, 2.094, 20.882], [7.273, 4.859, 22.644], [5.522, 3.566, 22.272], [2.478, 2.745, 18.068], [6.809, 9.559, 18.498], [10.775, 4.86, 22.649], [3.772, 4.861, 22.646], [3.773, 7.671, 22.699], [9.033, -0.437, 20.689], [2.024, 4.813, 20.69], [10.774, -0.391, 22.646], [7.522, 4.847, 15.884], [9.0, 9.565, 17.241], [9.022, 2.092, 20.886], [4.492, 1.116, 14.443], [10.6, 7.665, 19.066], [8.188, 6.824, 15.737], [2.021, 7.342, 20.888], [0.577, 3.3, 18.491], [4.957, 2.883, 15.256], [3.77, 6.231, 21.174], [7.27, 6.23, 21.175], [2.022, 8.816, 22.274], [4.043, 4.094, 18.51], [2.231, 5.956, 16.473], [10.89, 10.69, 19.031], [5.527, -0.433, 20.688], [10.774, 2.419, 22.696], [9.022, 8.815, 22.274], [7.27, 2.42, 22.698], [2.025, 2.092, 20.885], [2.024, 3.565, 22.274], [8.735, 8.54, 18.953], [3.774, 2.42, 22.698], [5.464, 4.972, 15.974], [5.596, 2.823, 18.79], [7.271, 0.982, 21.173], [7.083, 4.02, 17.974], [7.874, 5.313, 13.679], [9.025, 3.565, 22.273], [4.017, 5.701, 17.226], [9.014, 1.678, 17.22], [5.312, 8.158, 18.85], [10.773, 0.978, 21.172], [5.523, 4.816, 20.688], [3.823, 1.589, 19.091], [8.818, 9.448, 13.439], [6.268, 9.947, 13.356], [3.815, 10.146, 16.305], [6.656, 7.98, 16.053], [5.084, 7.541, 16.982], [1.682, 7.662, 15.957], [1.187, 5.807, 10.639], [10.007, 0.69, 15.044], [6.968, 7.59, 13.309], [7.932, 2.625, 13.439], [0.492, 5.236, 17.079], [5.57, 1.771, 17.013], [3.381, 1.697, 12.995], [2.47, 4.546, 15.01]]}, "notes_on_the_results": {"known_limit": "Where our DFT code holds a lanthanide's 4f shell in the core, it uses pslibrary's PAW files with an added f projector. That projector was set by agreement with VASP, so a repeat in VASP isn't wholly independent. "}, "run_times": ["melt and quench of 2 cells with the learned potential PET-MAD, 64 runs (158 atoms): 2,025 to 6,160 s each on 4 vCPUs (AMD EPYC, Intel Xeon).", "r²SCAN relaxation in our DFT code, 128 runs (158 atoms): 114 to 981 s each on 16 vCPUs (AMD EPYC, Intel Xeon).", "HSE06 single point in our DFT code, 4 runs (158 atoms): 711 to 928 s each on 16 vCPUs (Intel Xeon)."]}